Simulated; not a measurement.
{"subject": "A step of wet etching: the Si–Si bond of SiH(SiH₃)₂–SiH₃, attacked in water by H₃PO₄, with 3 further water molecules", "context": "The cluster is a free molecule that stands for one site of silicon, with no lattice to hold it. The etchant is met in hot phosphoric acid. Clusters and etchants are crossed systematically, so this needn't be a workable etch, and one step's rate isn't a film's etch rate.", "cluster_smiles": "[SiH3][SiH:1]([SiH3])[SiH3:2]", "etchant_smiles": "[OH:3]P(O)(O)=O", "numbered_atoms": "1 is the centre, 2 leaves it, and 3 or an atom like it attacks. Protons on N, O, S and halogens are free to move, so the names are of the starting forms.", "total_charge": 0, "method": {"search": "A learned potential (OrbMol-v2), with a correction for the solvent that we fitted to DFT, searched at random for the complexes, intermediates and saddles, with protons passing directly or by way of the other molecules. It kept only paths on which the named etchant breaks the named bond, though a water may bind the centre too, and which leave the cluster's other bonds whole. So an attack by another of the molecules, on another bond or on a capping group may be faster. Most of that search ran on a quicker network that we taught to copy the potential, which then refined the lowest. All structures are closed shells, so no path by way of radicals, or of the solid's own electrons and holes, was searched.", "structures_and_vibrations": "B3LYP-D4 in PySCF, in a C-PCM continuum of water with SMD's radii (but at least 2 Å for metals), then converged the lowest candidates, followed each saddle downhill to both its ends by relaxations in short steps, and gave the vibrations, by differences of its forces. Its basis is def2-SVP on H to F, and def2-TZVP on heavier atoms without the main groups' f functions, with diffuse functions on N, chalcogens and halogens. Every structure, vibration and energy here is from DFT or beyond. ", "energies": "Final energies are single points by PySCF, in the def2-TZVPD basis with density fitting, in SMD's continuum of water at 25 °C, with SMD18's radii for Br and I and at least 2 Å for each metal. Elements past Kr have def2's scalar-relativistic core potentials, and there is no other relativity, no spin–orbit coupling and no counterpoise correction. The second continuum is C-PCM, with 1.2 times the van der Waals radii (1.32 Å for H, and at least 2.4 Å for metals) and no surface tensions. The values in a vacuum are on the same structures. There most ions with two or more negative charges don't bind their last electrons, which only the basis holds in. CCSD(T) is a composite estimate of its basis limit in a vacuum, with ωB97M-V's solvation energy added: Hartree–Fock in quadruple zeta, MP2's correlation extrapolated from triple and quadruple zeta (both by PySCF), and Psi4's DLPNO-CCSD(T) less its local MP2 in triple zeta, with its normal cut-offs, but for a tight one on pairs and looser ones on triples. The bases are jun-cc-pV(n+d)Z for H, B to F and Al to Cl, cc-pwCVnZ for the d block, and aug-cc-pwCVnZ less its highest diffuse shell for the heavier p block, with core potentials from Cu on. The d block's outer cores and the heavier p block's d shells are correlated, and other cores are frozen. On 14 small reactions of ours, the local approximation was 0.014 eV (0.6% of their mean size) from canonical CCSD(T) on average, and at most 0.04 eV (3%), and bound every complex a little too weakly.", "charges_and_bond_orders": "Charges, Wiberg's bond orders (both in intrinsic atomic orbitals) and frontier levels are ωB97M-V's in SMD. Atoms are numbered by their lines in that point's own structure, and angles are in degrees.", "free_energies": "A free energy adds to each method's energy the zero-point and thermal terms of a rigid rotor and harmonic oscillator, with Grimme's free-rotor entropy for soft modes, at 1 mol/L. Each state is the lowest arrangement that was found for it, with no symmetry number or entropy of conformers, so values are for one bond. Changes of conformer and of hydrogen bonds, the moves of protons away from an intermediate's centre or within the reactants' and products' complexes, and a metal's uptake of water are all taken to be fast.", "barriers_and_rates": "The barrier is the largest rise in free energy along the path, from the separate reactants, their complex, or any intermediate that is reached before that rise's top. B3LYP-D4, with estimated thermal terms, judges which minima off the path are so reached. But where such a minimum seemed deep enough to raise the barrier, and its way in lay within about 30 kJ/mol of that top, ωB97M-V at 25 °C settles it for all methods. Every method's barrier is along the path that is lowest by ωB97M-V, which needn't be its own lowest. Rates are Eyring's, with no tunnelling or recrossing. The continuum is that of pure water at 25 °C at every temperature, which is a rough stand-in for a hot or concentrated bath, and its own entropy is counted in the energy. Bringing molecules together costs a gas's entropy here, so a barrier from the separate reactants probably grows too fast with temperature, by roughly 15 kJ/mol in 100 K, and these rates give no reliable activation energy."}, "known_errors": "These calculations missed their check against measurements, in every method. On 31 measured rates of molecules in water, ωB97M-V's barriers are 13 kJ/mol (17%) off on average, which is over a hundredfold in rate. It orders 49 of 53 clearly different pairs of molecules' rates rightly, but its differences are about as far off as the measured ones are large. Against 19 etch rates of Si, Ge and their compounds, each taken as one site's barrier, it's 27 kJ/mol (30%) off, and orders only 16 of 21 clear pairs rightly, so it doesn't predict selectivities. Its 22 activation energies are 30 kJ/mol (51%) too low on average. No molecule tested an oxidation, fluoride's attack on Si, or any bond of Si or Ge but Si–O, and nothing tested HfO₂, ZrO₂, a low-k film or any III–V compound but AlN. For Si–Si and Si–H bonds, ωB97M-V's barriers are 4 kJ/mol (5%) off on average against five etch rates of silicon, in baths with no oxidant. In our own tests, three new searches in place of the one, with an earlier and less thorough way of following them up, moved 102 barriers by 4 kJ/mol (6%) on average, 13 of them by over 10, and by at most 26. Converging and vibrating the structures again in a triple-zeta basis on every atom moved 21 smaller cases' barriers by 1.2 kJ/mol (1.4%) on average, and by at most 4. The forces leave out the grid's response. Adding it, on a finer grid, moved 34 structures' free energies by 0.3 kJ/mol on average (0.4% of a typical barrier), and by at most 3.", "separate_reactants": {"about": "The zero of every level is the cluster alone at 1 mol/L, and the etchant together with its waters at 1 mol/L, each in the continuum.", "cluster": {"centre": "Si2", "centre's_charge": -0.0, "centre's_neighbours": [{"atoms": "Si2–Si4", "group": "SiH₃, which leaves", "length_ang": 2.346, "bond_order": 1.0, "charge": 0.41}, {"atoms": "Si2–Si1", "group": "SiH₃", "length_ang": 2.346, "bond_order": 1.0, "charge": 0.41, "angle_from_the_leaving_atom": 110}, {"atoms": "Si2–Si3", "group": "SiH₃", "length_ang": 2.346, "bond_order": 1.0, "charge": 0.41, "angle_from_the_leaving_atom": 110}, {"atoms": "Si2–H8", "group": "H", "length_ang": 1.491, "bond_order": 0.96, "charge": -0.09, "angle_from_the_leaving_atom": 109}], "highest_filled_eV": -9.767, "lowest_empty_eV": 1.078}, "etchant_with_its_waters": {"molecules": "H₃PO₄ + 3 H₂O", "highest_filled_eV": -11.023, "imaginary_modes_counted_as_real_per_cm": ["14i"]}}, "mechanism": "direct: no adduct of the new group was found to lie on the path", "lowest_path_found": [{"point": "the reactants' complex", "molecules": "H₃PO₄ + Si₄H₁₀ + 3 H₂O", "free_energy_at_25_C_kJ_per_mol": {"ωB97M-V": 30.9, "PBE0-D3(BJ)": 29.1, "r²SCAN-D4": 31.2, "LC-ωPBE-D3(BJ)": 29.4, "ωB97M-V in C-PCM": 39.3}, "energy_without_thermal_terms_by_ωB97M-V_kJ_per_mol": -28.8, "centre": "Si2", "centre's_charge": 0.0, "centre's_neighbours": [{"atoms": "Si2–Si4", "group": "SiH₃, which leaves", "length_ang": 2.346, "bond_order": 1.0, "charge": 0.41}, {"atoms": "Si2–Si1", "group": "SiH₃", "length_ang": 2.346, "bond_order": 1.0, "charge": 0.41, "angle_from_the_leaving_atom": 110}, {"atoms": "Si2–Si3", "group": "SiH₃", "length_ang": 2.347, "bond_order": 1.0, "charge": 0.41, "angle_from_the_leaving_atom": 109}, {"atoms": "Si2–H16", "group": "H", "length_ang": 1.486, "bond_order": 0.96, "charge": -0.1, "angle_from_the_leaving_atom": 111}]}, {"point": "saddle 1", "what": "Between the two ends of its descents, Si2–O9 forms, Si2–Si4 breaks, H27 moves from O10 to Si4 and H29 moves from O11 to O10.", "unstable_mode_per_cm": "209i", "that_mode_mostly_changes": ["Si4–H27", "O11–H29"], "free_energy_at_25_C_kJ_per_mol": {"ωB97M-V": 146.4, "PBE0-D3(BJ)": 146.9, "r²SCAN-D4": 145.3, "LC-ωPBE-D3(BJ)": 155.0, "ωB97M-V in C-PCM": 151.4}, "energy_without_thermal_terms_by_ωB97M-V_kJ_per_mol": 88.4, "centre": "Si2", "centre's_charge": 0.57, "centre's_neighbours": [{"atoms": "Si2–Si4", "group": "SiH₃, which leaves", "length_ang": 3.407, "bond_order": 0.12, "charge": -0.16}, {"atoms": "Si2–Si1", "group": "SiH₃", "length_ang": 2.35, "bond_order": 0.98, "charge": 0.4, "angle_from_the_leaving_atom": 81}, {"atoms": "Si2–Si3", "group": "SiH₃", "length_ang": 2.345, "bond_order": 0.98, "charge": 0.37, "angle_from_the_leaving_atom": 73}, {"atoms": "Si2–O9", "group": "O(P)", "length_ang": 1.738, "bond_order": 0.59, "charge": -0.96, "hydrogen_bonds_accepted": 0, "angle_from_the_leaving_atom": 176}, {"atoms": "Si2–H16", "group": "H", "length_ang": 1.477, "bond_order": 0.93, "charge": -0.14, "angle_from_the_leaving_atom": 76}], "other_changing_bonds": [{"atoms": "Si4–H27", "length_ang": 2.104, "bond_order": 0.29}, {"atoms": "O10–H27", "length_ang": 1.079, "bond_order": 0.58}, {"atoms": "O10–H29", "length_ang": 1.085, "bond_order": 0.56}, {"atoms": "O11–H29", "length_ang": 1.389, "bond_order": 0.28}]}, {"point": "the products' complex", "molecules": "Si₃H₉PO₄ + SiH₄ + 3 H₂O", "free_energy_at_25_C_kJ_per_mol": {"ωB97M-V": -35.2, "PBE0-D3(BJ)": -17.0, "r²SCAN-D4": -25.6, "LC-ωPBE-D3(BJ)": -28.1, "ωB97M-V in C-PCM": -31.8}, "energy_without_thermal_terms_by_ωB97M-V_kJ_per_mol": -84.2, "centre": "Si2", "centre's_charge": 0.63, "centre's_neighbours": [{"atoms": "Si2–Si4", "group": "SiH₄, which leaves", "length_ang": 4.138, "bond_order": 0, "charge": 0.57}, {"atoms": "Si2–Si1", "group": "SiH₃", "length_ang": 2.353, "bond_order": 0.97, "charge": 0.37}, {"atoms": "Si2–Si3", "group": "SiH₃", "length_ang": 2.352, "bond_order": 0.97, "charge": 0.38}, {"atoms": "Si2–O9", "group": "O(P)", "length_ang": 1.697, "bond_order": 0.66, "charge": -0.96, "hydrogen_bonds_accepted": 0}, {"atoms": "Si2–H16", "group": "H", "length_ang": 1.481, "bond_order": 0.94, "charge": -0.12}]}], "barrier": {"at_25_C_kJ_per_mol": {"ωB97M-V": 146.4, "PBE0-D3(BJ)": 146.9, "r²SCAN-D4": 145.3, "LC-ωPBE-D3(BJ)": 155.0, "ωB97M-V in C-PCM": 151.4}, "range_over_the_methods_kJ_per_mol": 9.7, "that_range_as_percent_of_ωB97M-V's_barrier": 7, "by_ωB97M-V_it_runs": "from the separate reactants to saddle 1", "its_parts_by_ωB97M-V_kJ_per_mol": {"energy_in_a_vacuum": 54.9, "the_continuum": 33.5, "zero_point_energy": -1.4, "thermal_enthalpy": -3.1, "minus_T_times_entropy": 62.4}, "the_same_rise_by_the_structures'_B3LYP-D4_kJ_per_mol": 159.9}, "rates": [{"celsius": 25, "barrier_by_ωB97M-V_kJ_per_mol": 146.4, "log10_of_the_rate_per_second_with_1_mol_per_L_of_etchant": {"ωB97M-V": -12.9, "PBE0-D3(BJ)": -12.9, "r²SCAN-D4": -12.7, "LC-ωPBE-D3(BJ)": -14.4, "ωB97M-V in C-PCM": -13.7}, "log10_of_the_dilute_rate_constant_from_the_separate_reactants_by_ωB97M-V_L_per_mol_s": -12.9}, {"celsius": 80, "barrier_by_ωB97M-V_kJ_per_mol": 157.7, "log10_of_the_rate_per_second_with_1_mol_per_L_of_etchant": {"ωB97M-V": -10.5, "PBE0-D3(BJ)": -10.5, "r²SCAN-D4": -10.3, "LC-ωPBE-D3(BJ)": -11.7, "ωB97M-V in C-PCM": -11.2}}, {"celsius": 160, "barrier_by_ωB97M-V_kJ_per_mol": 174.1, "log10_of_the_rate_per_second_with_1_mol_per_L_of_etchant": {"ωB97M-V": -8.0, "PBE0-D3(BJ)": -8.1, "r²SCAN-D4": -7.9, "LC-ωPBE-D3(BJ)": -9.1, "ωB97M-V in C-PCM": -8.6}}], "net_reaction": {"about": "That bond's reaction with the neutral reagent, between separate molecules in the continuum with no explicit water, each at 1 mol/L but for water, which is pure. Against eight measured equilibria, ωB97M-V's net reactions are 28 kJ/mol (109%) too favourable for the four in which HF replaces a borate's OH, and 6 (47%) off on average for the rest.", "smiles": "O=P(O)(O)O + [SiH3][SiH]([SiH3])[SiH3] >> O=P(O)(O)O[SiH]([SiH3])[SiH3] + [SiH4]", "free_energy_at_25_C_kJ_per_mol": {"ωB97M-V": -58.4, "PBE0-D3(BJ)": -37.0, "r²SCAN-D4": -47.1, "LC-ωPBE-D3(BJ)": -47.7, "CCSD(T)": -52.7, "ωB97M-V in C-PCM": -60.2}, "energy_without_thermal_terms_by_ωB97M-V_kJ_per_mol": -62.7}, "starts_in_the_search": 8923, "series": ["Si–SiH₃, with H or SiH₃ on the centre, in which what changes is the number of SiH₃ groups on the centre", "SiH–SiH₃, with SiH₃ or GeH₃ on the centre, in which what changes is the number of GeH₃ groups on the centre", "MH with three M′H₃ groups, one of which leaves, in which what changes is the elements M and M′", "SiH–SiH₃, with SiH₃ or OSiH₃ on the centre, in which what changes is the number of OSiH₃ groups on the centre", "SiH(SiH₃)₂–SiH₃ with each etchant"], "structures_ang": {"the separate cluster": ["Si -0.854 -2.035 -0.219", "Si -0.554 0.232 0.304", "Si -0.176 1.452 -1.663", "Si 1.281 0.477 1.745", "H 0.366 -2.557 -0.890", "H -1.093 -2.835 1.012", "H -2.010 -2.222 -1.136", "H -1.780 0.748 0.977", "H 1.048 0.942 -2.337", "H 0.017 2.896 -1.365", "H -1.322 1.314 -2.602", "H 1.491 1.907 2.096", "H 1.077 -0.292 3.001", "H 2.510 -0.028 1.078"], "the reactants' complex": ["Si -0.422 -3.153 -0.882", "Si 0.427 -1.714 0.765", "Si 0.255 -2.769 2.854", "Si 2.684 -1.232 0.345", "O 1.399 1.877 -0.431", "P 0.963 1.788 -1.945", "O 0.163 0.451 -2.150", "O -0.028 2.985 -2.224", "O 2.149 1.844 -2.823", "O -0.398 2.308 1.489", "O -2.316 0.392 -1.397", "O -2.069 2.988 -0.555", "H -0.217 -2.607 -2.248", "H -1.879 -3.376 -0.679", "H 0.266 -4.468 -0.796", "H -0.386 -0.470 0.798", "H -1.159 -3.108 3.167", "H 1.047 -4.028 2.854", "H 0.775 -1.894 3.939", "H 3.471 -2.474 0.574", "H 2.914 -0.795 -1.054", "H 3.193 -0.189 1.273", "H 0.695 1.998 0.270", "H -0.799 0.408 -1.819", "H -0.835 3.049 -1.625", "H -0.084 2.941 2.155", "H -0.636 1.506 1.983", "H -2.460 -0.181 -0.628", "H -2.427 1.311 -1.059", "H -2.678 3.736 -0.458", "H -1.606 2.875 0.309"], "saddle 1": ["Si -0.955 -1.168 2.952", "Si -0.333 -0.660 0.743", "Si -1.948 -1.058 -0.911", "Si -2.777 1.677 1.157", "O 3.259 -1.417 -0.467", "P 1.836 -1.950 -0.837", "O 1.213 -1.321 -2.031", "O 2.167 -3.488 -0.986", "O 0.926 -1.817 0.431", "O -0.746 2.608 -1.066", "O 1.197 1.414 -2.017", "O 3.349 1.202 -0.261", "H -2.251 -1.890 2.992", "H -1.044 0.051 3.794", "H 0.090 -2.058 3.531", "H 0.382 0.628 0.645", "H -1.736 -2.434 -1.447", "H -3.323 -1.016 -0.353", "H -1.852 -0.103 -2.042", "H -2.734 2.797 2.178", "H -4.126 1.944 0.519", "H -3.166 0.532 2.064", "H 3.332 -0.413 -0.375", "H 1.962 1.495 -1.401", "H 1.414 -4.046 -1.250", "H -1.352 2.801 -1.805", "H -1.331 2.107 -0.310", "H 1.096 0.435 -2.123", "H 0.085 2.031 -1.459", "H 4.195 1.611 -0.510", "H 3.171 1.509 0.644"], "the products' complex": ["Si 0.947 -0.396 2.822", "Si 1.691 0.629 0.839", "Si 1.977 2.950 1.083", "Si 0.914 -3.053 -0.882", "O -1.676 0.591 0.692", "P -0.914 0.738 -0.661", "O -1.468 -0.027 -1.806", "O -0.896 2.294 -0.839", "O 0.583 0.301 -0.404", "O -2.608 -1.709 1.246", "O 0.545 3.261 -2.753", "O -2.968 -2.275 -1.376", "H 2.112 -0.596 3.724", "H -0.049 0.460 3.514", "H 0.331 -1.715 2.524", "H 2.950 0.009 0.365", "H 3.125 3.175 2.002", "H 0.767 3.578 1.669", "H 2.276 3.587 -0.226", "H 1.090 -4.515 -1.072", "H 0.764 -2.407 -2.208", "H -0.289 -2.811 -0.057", "H -2.038 -0.349 0.933", "H 2.109 -2.512 -0.192", "H -0.337 2.650 -1.611", "H -1.890 -2.269 1.582", "H -2.800 -2.049 0.332", "H 1.454 3.381 -2.430", "H 0.626 2.652 -3.505", "H -2.456 -1.465 -1.619", "H -3.871 -2.109 -1.686"]}, "run_times": ["search by a learned potential (OrbMol-v2) plus a model of solvation (31 atoms): 1,065 s on 32 vCPUs (Intel Xeon).", "convergence of saddles, with the descents to their ends, by B3LYP-D4 in C-PCM water, in PySCF (31 atoms): 1,203 s on 16 vCPUs (Intel Xeon).", "relaxation of the lowest candidates by B3LYP-D4 in C-PCM water, in PySCF, 2 runs (31 atoms): 582 to 608 s each on 16 vCPUs (AMD EPYC, Intel Xeon).", "vibrations by B3LYP-D4 in C-PCM water, in PySCF, 3 runs (31 atoms): 855 to 938 s each on 32 vCPUs (AMD EPYC).", "search by a learned potential (OrbMol-v2) plus a model of solvation, 3 runs (14 to 17 atoms): 27 to 428 s each on 16 vCPUs (AMD EPYC, Intel Xeon).", "relaxation of the lowest candidates by B3LYP-D4 in C-PCM water, in PySCF, 4 runs (5 to 17 atoms): 15 to 276 s each on 4 vCPUs (AMD EPYC).", "vibrations by B3LYP-D4 in C-PCM water, in PySCF, 3 runs (14 to 17 atoms): 98 to 293 s each on 16 vCPUs (AMD EPYC).", "search by a learned potential (OrbMol-v2) plus a model of solvation, 2 runs (5 to 8 atoms): 16 to 161 s each on 4 vCPUs (AMD EPYC).", "vibrations by B3LYP-D4 in C-PCM water, in PySCF, 2 runs (5 to 8 atoms): 13 to 79 s each on 4 vCPUs (AMD EPYC).", "relaxation of the lowest candidates by B3LYP-D4 in C-PCM water, in PySCF (17 atoms): 435 s on 8 vCPUs (AMD EPYC).", "def2-TZVPD single points in PySCF, in four functionals in SMD water, and in ωB97M-V also in C-PCM and a vacuum, 3 runs (31 atoms): 554 to 1,036 s each on 8 vCPUs (AMD EPYC).", "def2-TZVPD single points in PySCF, in four functionals in SMD water, and in ωB97M-V also in C-PCM and a vacuum, 5 runs (5 to 17 atoms): 30 to 302 s each on 4 vCPUs (AMD EPYC)."]}